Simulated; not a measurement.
{"formula": "Ba3InO", "space_group": "Pm-3m", "property": "optical response and colour of a metal", "method": {"name": "r²SCAN+rVV10", "program": "dft", "known_error": "In our tests on 21 metals, its reflectance near 633 nm missed the measured one by 4 percentage points in the median, but by 19 to 28 in copper, TiN and AuAl₂, and in an earlier test by 38 in VN."}, "notes": ["The spectrum is that of independent particles, without local fields or spin–orbit coupling. The free electrons' damping isn't calculated, but taken as 0.1 eV. The transitions between bands are smeared by 0.1 eV, and their lifetimes, which would smooth peaks and dips, are left out.", "A reflectance is a flat surface's at normal incidence, and the colour is that of its mirror reflection in daylight. They and ε are means over polarisations. The film is free-standing and has that mean ε, and the sunlight is AM1.5G. The sphere is far smaller than the wavelength, and a value for a range is a mean over photon energy. The dip is the lowest clear local minimum from 390 to 750 nm, and its place is only rough.", "These are the figures of the magnetic order that is given, and can change much with that order. The plasma energy and colour can be far off if the moments are false.", "The lowest plasmon is taken as the first energy at which ε₁ rises through zero with an ε₂ under 2, or under 5 if that zero is sharp. The strongest peak of energy loss can lie far higher."], "caution": "The crystal's structure or ground state is in some doubt; see the notes after the results.", "structure": {"cell": {"a": 5.475}, "sites": [["Ba", "3c", 0, 0.5, 0.5], ["In", "1a", 0, 0, 0], ["O", "1b", 0.5, 0.5, 0.5]], "relaxed_in": "r²SCAN+rVV10", "starting_structure": "a calculated one, made by putting other elements into a structure from the Materials Project or the Crystallography Open Database and relaxing it with the learned potential PET-OMat"}, "values": {"unscreened_plasma_energy_of_free_electrons_eV": 2.84, "lowest_plasmon_eV": 6.22, "interband_onset_eV": null, "reflectance_percent": {"450 nm": 38, "550 nm": 37, "633 nm": 38, "650 nm": 39}, "permittivity_at_633_nm": {"ε1": 1.2, "ε2": 9.0}, "dip_in_reflectance": {"wavelength_nm": 400, "reflectance_percent": 23}, "interband_ε2": {"0.5 eV": 24, "0.75 eV": 10, "1 eV": 8.6, "1.25 eV": 8.2, "1.5 eV": 9.3, "2 eV": 8.9, "3 eV": 4.4, "5 eV": 3.3}, "colour_CIELAB": {"L*": 67, "a*": 1, "b*": 2, "C*": 2}, "sunlight_absorbed_by_an_opaque_piece_percent": 58, "daylight_through_a_10_nm_film_percent": 47, "absorption_of_a_small_sphere_in_water_um2_per_um3": {"400 to 700 nm": 28, "700 to 1350 nm": 12}, "mean_interband_ε2_from_800_to_2500_nm": 10}, "ground_state": {"method": "r²SCAN+rVV10", "program": "dft", "energy_above_hull_meV_per_atom": 0, "magnetic_order": "ferromagnetic"}, "notes_on_the_results": {"notes": ["The mean ε₁ first rises through zero at 1.17 eV, but with an ε₂ of 8.7 that is too damped to count as a plasmon. The lowest zero that is sharp, or has little loss, is the plasmon at 6.22 eV.", "Up to 8 eV, the mean ε₂ of the transitions between bands has local peaks of 10 at 1.7 eV and 6.9 at 4.5 eV. It is already over 1 at 0.3 eV, the lowest energy that is looked at, so no onset is given. A clear window, in which it stays under 1 just above the plasmon, is looked for only where the plasmon lies under 5 eV.", "Between 0.5 and 5 eV, a small sphere of it in water absorbs with its most prominent peak at 2.88 eV, where its cross-section for each volume is 45 μm² per μm³ and ε is −0.62 + 5.2i. By 5 eV that cross-section has risen further, to 134. The sphere's plasmon needs ε₁ near −3.5 and a small ε₂.", "The remaining notes are on the crystal's structure and ground state.", "DFT often gives a metal weak moments that the real one lacks, so this one's may not be real."]}, "run_times": {"this_property": ["r²SCAN+rVV10 single point with independent-particle optics (5 atoms, 9×9×9 k-mesh, 60 empty bands, spin-polarised): 4.1 min on 4 vCPUs (AMD EPYC)."]}}